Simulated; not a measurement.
{"title": "Selective deposition: binding and first reactions of SiH₄ [silane] on amorphous Si₃N₄ with 4.3 NH₂ and 4.3 NH per nm²", "notation": "A star marks what is bound to the surface.", "series": [{"series": "Selective deposition: SiH₄ [silane] on each surface", "what_changes": "the surface"}, {"series": "Selective deposition: each precursor on amorphous Si₃N₄ with 4.3 NH₂ and 4.3 NH per nm²", "what_changes": "the precursor"}], "method": {"slab": "The slab was cut from a glass that learned NEP potentials quenched from the melt, and that r²SCAN+rVV10 relaxed to zero stress. Its lower part is held, and the cut bonds there are capped with H. The learned PET-MAD-S 1.6 annealed both the glass and the slab's top, and r²SCAN+rVV10 then chose among several forms. For this record DFT relaxed all but the 39 held atoms of the slab's 105 (Si₃₁N₄₆H₂₈), in a periodic cell of 10.73 by 10.87 Å at 87° (1.16 nm²) that is 27.5 Å high.", "dft": "Plane-wave PAW DFT, with a cutoff of 510 eV (around which the plane waves fade out), the Γ point alone, Gaussian smearing of 0.01 eV and a dipole correction. Each gas is one molecule in a box, at the same cutoff. Structures were converged on r²SCAN+rVV10's own forces, to 0.03 eV/Å unless a doubt says otherwise, by our optimiser, in which a learned potential only chooses the next point. Each energy is then a single point with a search for lower electronic states, magnetic ones included. The values in HSE06-D3(BJ), optB88-vdW, rev-vdW-DF2 and ωB97M-V are such single points on r²SCAN+rVV10's structures, and not those methods' own minima or saddles.", "search_for_poses": "Poses of the whole molecule were proposed by the learned potential PET-MAD-S 1.6.0 and another learned potential, from 208 starts and by brief heating. DFT relaxed 6 of the lowest. The bound state is the lowest that stayed whole, of those and of the reactions' own starts, and a lower one may exist.", "search_for_reactions": "The sorts of reaction were chosen by rule, from the molecule's groups and the face's sites. Each was searched with the potential PET-MAD (PET-MAD-S 1.6, learned from r²SCAN without spin), with D3(BJ) added, from many docked starts at a few sites of each kind and from the lowest poses, by climbing from half-made bonds and by driving them. A second search with a learned potential proposed further paths. DFT followed the likeliest paths of the likeliest sorts, going by their tops and by how firmly their products are held. A product is its own path's, and a lower one may lie at another site. A saddle has a negative curvature in DFT, and was followed down on both sides. No barrier was searched for between the gas, the bound state and a path's own start. A lower path, or another reaction altogether, may exist.", "warnings": "The optimiser's points go through the program's interface for dynamics, which can warn of a trajectory's energy whenever the search jumps to an unrelated structure. A real change of electronic state at a given structure shows against its single point, and is then listed as a doubt.", "states": "All of these are r²SCAN+rVV10's, unless a key names another method. An atom's number is its place in the cell, and a bonded neighbour is any atom within about 1.3 times the sum of the covalent radii, which at a saddle can be a mere contact. Energies count from the surface before the step, with any arriving gas far away. An imaginary wavenumber is from DFT's curvature along a direction that the optimiser's model gave, so its size is a lower limit. A slab's gap and edges are those of the whole thin slab at its k-points, surface states and underside included, so they aren't the material's own. Where a molecule has no bound empty level, its LUMO is a state of its box. The dipole is the whole cell's, and is positive where its positive end is on top. Lists of vibrations hold the other atoms still, and so can give a smaller imaginary one. Positions are those of the molecule and the atoms that hold it, with the vacuum along +z."}, "known_errors": ["This method's transition states missed our check against measurements: r²SCAN+rVV10 put 18 of 19, mostly of small molecules on silicon and metals, lower against the gas than experiments do, and was off by 0.38 eV on average (76% of their mean size, or 3.7 decades in a rate at 250 °C), and rev-vdW-DF2 by 0.30 eV (59%). A second check judged r²SCAN+rVV10's mean errors by pass marks that we fixed beforehand. Its measurements are mostly of small molecules, and its desorptions mostly of weakly bound ones, near 200 K. The 55 free-energy barriers to desorption from metals were 22% off, mostly too high, which passes, but is no better than guessing one value for all (rev-vdW-DF2 was 30% off, mostly too low, and misses). Without Au and Ag r²SCAN+rVV10's error is 32%, which would miss. The 31 on bare oxides and graphite were 18% off, which passes (rev-vdW-DF2 was 29% off, and misses). The 20 prefactors of desorption were 1.5 decades off, mostly too high, which only just passes, but is no better than guessing one value for all. The 16 free-energy barriers to a first reaction on metals were 26% off, mostly too low, which misses (rev-vdW-DF2 was 26% off, mostly too low, and misses). The 14 free-energy barriers to a layer's decomposition on metals were 51% off, mostly too high, which misses, and is no better than guessing one value for all (rev-vdW-DF2 was 50% off, and misses). The worst was four times too high, in a perfect layer that left its fragments no free site, and 3 more layers gave no value. The 10 chances that a precursor reacts at a collision were 4.2 decades off, too high in 8, which misses, and is no better than guessing one value for all (rev-vdW-DF2 was 4.0 decades off, too high in 8, and misses). About half of those references are our estimates from the dose that saturates a face, whereas the calculation is for its best site. The 12 chances that H₂ or CH₄ reacts at a collision with a metal were 1.6 decades off, too high in 12, which passes (rev-vdW-DF2 was 1.0 decades off, too high in 10, and passes). The 43 full layers' densities were 27% off, which misses. On metals the outcome was right for 42 of 43 molecules that react on heating, and 18 of 27 that leave whole, which misses. Another 5 of its slowest cases hadn't ended. No rate was checked for a precursor of Mo, Ru or Hf, on a native oxide, or for any precursor on a layer.", "In r²SCAN+rVV10, 39 bound states moved by 0.02 eV on average (1% of the binding), and by 0.2 eV at most. The tops of 34 fastest reactions moved by 0.11 eV (11% of the barrier): four were lower by 0.1 to 0.5 eV, and three were higher, the worst by 0.8 and 1.2 eV. Once a slower reaction's top fell by 0.5 eV, which made it the fastest. Both searches share their potentials and their rules for sites, so they can miss the same path.", "Outside the rates, energies are electronic ones, extrapolated to no smearing, with no zero-point, thermal or entropy terms and no spin–orbit coupling. They hold for this slab and coverage, and the slab's size wasn't varied for this case.", "The face is one ideal slab, without steps, defects or impurities other than any that its description names, and it carries one such molecule in each cell.", "These are calculated steps on ideal slabs, and no forecast of whether or where a film grows, even where the methods agree. A rule that we built on such steps called 22 of 50 published cases of selective deposition rightly (44%), where always saying “no selectivity” gets 25.", "The Si₃N₄ slab isn't in its lowest form. The values here count from the slab as it was prepared, unless they say otherwise."], "doubts": ["This is one patch of 1.2 nm² of one glass, whose sites differ from each other and from other patches'. Its top has tetrahedra that share an edge, which may be unusually reactive."], "binding": {"value": {"quantity": "adsorption energy, which is negative where it binds. With its sign turned it's the barrier to desorption, if none lies in the way of adsorption", "eV": {"r²SCAN+rVV10": -0.37, "HSE06-D3(BJ)": -0.48, "optB88-vdW": -0.44, "rev-vdW-DF2": -0.35, "ωB97M-V": -0.42}, "agreement": "The slab's 5 methods with dispersion agree on the sign, and span 0.13 eV, or 35% of r²SCAN+rVV10's value."}, "relaxed_poses_above_the_lowest_in_r²SCAN+rVV10_eV": "0.00, 0.00, 0.00, 0.00, 0.08, 0.11. These are the relaxations' own energies, before any search for a lower magnetic state.", "held_by": "no bond or hydrogen bond, going by distances", "shortest_distances_Å": {"its Si to the face's N": 2.92}, "states": {"the surface alone": {"bonded_neighbours_Å": {"N97": "H98 1.01, H99 1.01, Si63 1.72", "H101": "N100 1.01"}, "bader_charges_e": {"N97": -1.57, "H101": 0.38}, "gap_eV": {"r²SCAN+rVV10": 3.77, "HSE06-D3(BJ)": 4.4}, "band_edges_from_the_vacuum_eV": {"r²SCAN+rVV10": {"highest_filled": -4.53, "lowest_empty": -0.76}, "HSE06-D3(BJ)": {"highest_filled": -5.15, "lowest_empty": -0.75}}, "dipole_e_Å": 0.48}, "the free molecule": {"bonded_neighbours_Å": {"Si106": "H107 1.48, H109 1.48, H108 1.48, H110 1.48"}, "bader_charges_e": {"Si106": 2.77}, "homo_lumo_gap_eV": {"r²SCAN+rVV10": 8.81, "HSE06-D3(BJ)": 9.02}}, "the bound molecule": {"bonded_neighbours_Å": {"N97": "H98 1.01, H99 1.01, Si63 1.74", "H101": "N100 1.01", "Si106": "H108 1.48, H109 1.48, H110 1.48, H107 1.50"}, "bader_charges_e": {"N97": -1.55, "H101": 0.38, "Si106": 2.77, "sum over the atoms from the gas": -0.02}, "gap_eV": {"r²SCAN+rVV10": 3.83, "HSE06-D3(BJ)": 4.49}, "dipole_e_Å": 0.35}}, "vibrations": {"method": "r²SCAN+rVV10, harmonic, with imaginary wavenumbers written as negative", "moving_atoms": "H4Si", "zero_point_energy_less_the_reactants_eV": 0.06, "wavenumbers_per_cm": [2264, 2236, 2222, 2138, 992, 977, 904, 893, 881, 343, 335, 182, 82, 71, 44]}, "positions_Å": "Si63 1.46 4.26 12.38; N97 1.55 4.98 13.96; H98 1.13 5.90 14.04; H99 1.21 4.39 14.71; N100 7.04 7.64 14.04; H101 6.42 6.88 14.28; Si106 4.08 5.40 15.36; H107 5.37 5.59 16.11; H108 4.36 5.76 13.95; H109 3.09 6.30 15.99; H110 3.72 3.97 15.52"}, "reactions": [{"sort": "exchange of its H with the face's N–H", "equation": "N–H* + SiH₄ → N–SiH₃* + H₂", "reacting_bonds": {"where_the_path's_search_began": "at an NH₂ bonded to one Si, whose proton is passed on by an NH₂ bonded to one Si", "bonds_to_form": ["H104–H107", "Si106–N97", "H99–N103"], "bonds_to_break": ["N103–H104", "Si106–H107", "N97–H99"]}, "outcome": "Two saddles were found on the path.", "doubts": ["Some of these results are doubtful; see the notes after them."], "clusters": "A value “on a cluster” is the slab's in ωB97M-V, plus the named method's less ωB97M-V's on H13N3Si3, which is cut from each structure around the reacting atoms, with H on its 5 cut bonds. A gas is its own cluster. Those runs are the DFT code's, all-electron and scalar-relativistic, with the functionals in x2c-TZVPPall with added diffuse functions, and with no counterpoise correction. CCSD(T) is on restricted Hartree–Fock orbitals, with a frozen core and frozen natural orbitals, in x2c-TZVPPall, and MP2 adds the step to x2c-QZVPPall with diffuse functions, without extrapolating. Whatever the cluster leaves out, such as most of a molecule's binding by dispersion, stays the hybrid's. As a test of the cut, the change from r²SCAN+rVV10 to ωB97M-V in the barrier differs by 0.02 eV between cluster and slab, or 2% of that value.", "values": [{"quantity": "barrier, from the bound molecule to the highest saddle", "eV": {"r²SCAN+rVV10": 1.46, "HSE06-D3(BJ)": 1.46, "optB88-vdW": 1.51, "rev-vdW-DF2": 1.44, "ωB97M-V": 1.59}, "agreement": "The slab's 5 methods with dispersion span 0.15 eV, or 10% of r²SCAN+rVV10's value."}, {"quantity": "energy of the highest saddle, from the reactants apart", "eV": {"r²SCAN+rVV10": 1.09, "CCSD(T) on a cluster": 1.23, "HSE06-D3(BJ)": 0.98, "optB88-vdW": 1.07, "rev-vdW-DF2": 1.1, "ωB97M-V": 1.17}, "agreement": "The slab's 5 methods with dispersion agree on the sign, and span 0.19 eV, or 17% of r²SCAN+rVV10's value."}, {"quantity": "reaction energy with all the products on the surface, from the reactants apart", "eV": {"r²SCAN+rVV10": -0.67, "CCSD(T) on a cluster": -0.73, "HSE06-D3(BJ)": -0.74, "optB88-vdW": -0.78, "rev-vdW-DF2": -0.67, "ωB97M-V": -0.71}, "agreement": "The slab's 5 methods with dispersion agree on the sign, and span 0.11 eV, or 16% of r²SCAN+rVV10's value."}, {"quantity": "reaction energy with the by-product in the gas, from the reactants apart", "eV": {"r²SCAN+rVV10": -0.58, "CCSD(T) on a cluster": -0.63, "HSE06-D3(BJ)": -0.63, "optB88-vdW": -0.67, "rev-vdW-DF2": -0.58, "ωB97M-V": -0.61}, "agreement": "The slab's 5 methods with dispersion agree on the sign, and span 0.09 eV, or 16% of r²SCAN+rVV10's value."}, {"quantity": "desorption energy of the by-product, which includes the surface's relaxation afterwards, with no barrier searched for", "eV": {"r²SCAN+rVV10": 0.08, "CCSD(T) on a cluster": 0.1, "HSE06-D3(BJ)": 0.11, "optB88-vdW": 0.11, "rev-vdW-DF2": 0.09, "ωB97M-V": 0.1}, "agreement": "The slab's 5 methods with dispersion agree on the sign, and span 0.03 eV, about a value near zero."}], "states": [{"state": "the path's start", "is": "a minimum", "energy_eV": -0.37, "lengths_Å": {"H104–H107": 3.01, "Si106–N97": 2.93, "H99–N103": 2.58, "N103–H104": 1.01, "Si106–H107": 1.48, "N97–H99": 1.01}, "bonded_neighbours_Å": {"N97": "H98 1.01, H99 1.01, Si63 1.74", "H99": "N97 1.01", "N103": "H105 1.01, H104 1.01, Si71 1.73", "H104": "N103 1.01", "Si106": "H108 1.48, H110 1.48, H107 1.48, H109 1.50", "H107": "Si106 1.48"}, "bader_charges_e": {"N97": -1.55, "H99": 0.38, "N103": -1.53, "H104": 0.37, "Si106": 2.77, "H107": -0.7, "sum over the atoms from the gas": -0.02}, "gap_eV": {"r²SCAN+rVV10": 3.83, "HSE06-D3(BJ)": 4.49}, "dipole_e_Å": 0.35}, {"state": "saddle 1", "is": "a saddle", "energy_eV": 1.09, "lengths_Å": {"H104–H107": 1.71, "Si106–N97": 1.98, "H99–N103": 1.03, "N103–H104": 1.03, "Si106–H107": 1.53, "N97–H99": 2.39}, "angles_deg": {"N103–H104–H107": 145, "Si106–H107–H104": 138, "H107–Si106–N97": 89, "H99–N97–Si106": 105, "H104–N103–H99": 104, "N97–H99–N103": 118}, "imaginary_wavenumber_per_cm": 277, "bonded_neighbours_Å": {"N97": "H98 1.02, Si63 1.70, Si106 1.98", "H99": "N103 1.03", "N103": "H105 1.02, H99 1.03, H104 1.03, Si71 1.85", "H104": "N103 1.03", "Si106": "H108 1.51, H110 1.51, H107 1.53, H109 1.56, N97 1.98", "H107": "Si106 1.53"}, "bader_charges_e": {"N97": -1.89, "H99": 0.46, "N103": -1.37, "H104": 0.46, "Si106": 2.86, "H107": -0.72}, "gap_eV": {"r²SCAN+rVV10": 3.34, "HSE06-D3(BJ)": 3.92}, "dipole_e_Å": 0.02}, {"state": "intermediate 1", "is": "a minimum", "energy_eV": 1.0, "lengths_Å": {"H104–H107": 1.64, "Si106–N97": 1.95, "H99–N103": 1.05, "N103–H104": 1.04, "Si106–H107": 1.54, "N97–H99": 3.07}}, {"state": "saddle 2", "is": "a saddle", "energy_eV": 1.05, "lengths_Å": {"H104–H107": 1.49, "Si106–N97": 1.88, "H99–N103": 1.04, "N103–H104": 1.06, "Si106–H107": 1.59, "N97–H99": 3.05}, "angles_deg": {"N103–H104–H107": 167, "Si106–H107–H104": 131, "H107–Si106–N97": 86, "H99–N97–Si106": 106, "H104–N103–H99": 110, "N97–H99–N103": 87}, "imaginary_wavenumber_per_cm": 244, "bonded_neighbours_Å": {"N97": "H98 1.02, Si63 1.70, Si106 1.88", "H99": "N103 1.04", "N103": "H105 1.02, H99 1.04, H104 1.06, Si71 1.83", "H104": "N103 1.06", "Si106": "H108 1.51, H109 1.54, H110 1.54, H107 1.59, N97 1.88", "H107": "Si106 1.59"}, "bader_charges_e": {"N97": -1.93, "H99": 0.48, "N103": -1.43, "H104": 0.47, "Si106": 2.87, "H107": -0.7}, "gap_eV": {"r²SCAN+rVV10": 3.29, "HSE06-D3(BJ)": 3.92}, "dipole_e_Å": -0.14}, {"state": "the path's end", "is": "a minimum", "energy_eV": -0.67, "lengths_Å": {"H104–H107": 0.75, "Si106–N97": 1.72, "H99–N103": 1.01, "N103–H104": 3.85, "Si106–H107": 5.13, "N97–H99": 4.28}, "bonded_neighbours_Å": {"N97": "H98 1.01, Si106 1.72, Si63 1.74", "H99": "N103 1.01", "N103": "H105 1.01, H99 1.01, Si71 1.72", "H104": "H107 0.75", "Si106": "H110 1.49, H109 1.49, H108 1.50, N97 1.72", "H107": "H104 0.75"}, "bader_charges_e": {"N97": -1.99, "H99": 0.38, "N103": -1.54, "H104": 0.02, "Si106": 2.91, "H107": -0.03}, "gap_eV": {"r²SCAN+rVV10": 3.95, "HSE06-D3(BJ)": 4.66}, "dipole_e_Å": 0.31}, {"state": "the surface after the step", "is": "a minimum", "lengths_Å": {"Si106–N97": 1.72, "H99–N103": 1.01, "N97–H99": 4.28}, "bonded_neighbours_Å": {"N97": "H98 1.01, Si106 1.72, Si63 1.74", "H99": "N103 1.01", "N103": "H105 1.01, H99 1.01, Si71 1.72", "Si106": "H110 1.49, H109 1.49, H108 1.50, N97 1.72"}, "bader_charges_e": {"N97": -1.99, "H99": 0.38, "N103": -1.54, "Si106": 2.91}, "gap_eV": {"r²SCAN+rVV10": 3.89, "HSE06-D3(BJ)": 4.58}, "band_edges_from_the_vacuum_eV": {"r²SCAN+rVV10": {"highest_filled": -4.78, "lowest_empty": -0.88}, "HSE06-D3(BJ)": {"highest_filled": -5.4, "lowest_empty": -0.82}}, "dipole_e_Å": 0.31}, {"state": "the leaving gas", "is": "a molecule of H₂", "lengths_Å": {"H104–H107": 0.74}, "bonded_neighbours_Å": {"H104": "H107 0.74", "H107": "H104 0.74"}, "bader_charges_e": {"H104": 0.0, "H107": 0.0}, "homo_lumo_gap_eV": {"r²SCAN+rVV10": 10.91, "HSE06-D3(BJ)": 11.49}}], "vibrations_at_its_top": {"method": "r²SCAN+rVV10, harmonic, with imaginary wavenumbers written as negative", "moving_atoms": "H8N2Si", "zero_point_energy_less_the_reactants_eV": 0.08, "wavenumbers_per_cm": [3513, 3490, 3345, 3187, 2073, 2041, 1924, 1725, 1568, 1545, 1384, 1183, 1157, 1048, 1027, 857, 853, 830, 817, 683, 604, 555, 504, 447, 391, 279, 232, 201, 191, 160, 89, 78, -279]}, "positions_Å": {"saddle 1": "Si63 1.44 4.26 12.44; Si71 1.32 1.38 13.09; N97 1.40 4.73 14.08; H98 0.86 5.57 14.24; H99 0.41 2.70 14.88; N103 0.98 1.84 14.85; H104 1.88 2.13 15.27; H105 0.55 1.09 15.39; Si106 3.09 4.91 15.11; H107 3.03 3.40 15.40; H108 3.85 5.31 13.87; H109 4.38 4.99 15.99; H110 2.38 5.96 15.92", "the surface after the step": "Si63 1.44 4.26 12.38; Si71 1.27 1.40 13.25; N97 1.45 4.99 13.96; H98 0.94 5.87 13.98; H99 0.04 1.13 15.19; N103 0.74 1.78 14.84; H105 1.49 1.84 15.52; Si106 2.80 4.97 15.02; H108 4.10 5.31 14.38; H109 3.00 3.63 15.65; H110 2.56 5.97 16.10"}, "notes_on_the_results": {"doubts": ["At saddle 1 none of the step's own bonds is clearly forming or breaking: each is either well beyond a bond's length or little changed by the unstable mode, in which H99 moves most. So it's either a very loose saddle or that of another motion on the way, such as a group's turning. Values that rest on it are this path's, and a better path may lie lower."]}}], "rates": {"about": "Rates are by transition-state theory, from each named method's energies on r²SCAN+rVV10's structures, with a value for each temperature. The spread is the range of the methods' logarithms. rev-vdW-DF2 and optB88-vdW are close kin, so their agreement shows little. Gases are ideal, with their translation, rigid rotation, symmetry number and spin. Calculated vibrations are r²SCAN+rVV10's harmonic ones, of the whole molecule and of the surface's light atoms that it engages. A small imaginary one counts as real, and any under 50 cm⁻¹ is raised to that. Every site is taken to cover 0.2 nm², to match the calculated one, to ignore its neighbours and to trap each molecule that strikes it while it's empty. Desorption follows from that by detailed balance. “At once” marks a constant over kT/h, about 10¹³ s⁻¹, where this theory fails and no spread is given. A reaction's rate is how fast an unreacted site is converted for good, if that were its only reaction. A product can fall back until its by-product leaves, or until a further step uses it up, which is assumed to take a second. Only the time that a site spends unreacted is counted, so a rate can exceed that step's. The rate includes the wait for a molecule, so it can't exceed the collisions, and methods that all reach that limit may still differ on the barrier. Tunnelling, other conformers and a weakly bound molecule's free gliding are left out, so the spread isn't the whole error. These are single steps on an ideal face, and not rates of growth.", "celsius": [150, 250, 350, 450], "gas_pressure_Pa": 10, "log10_collisions_with_a_site_per_second": [4.7, 4.6, 4.6, 4.5], "the_whole_molecule": {"vibrations": "calculated", "entropy_of_adsorption_J_per_mol_K_at_250_C_and_1_bar": -121, "desorption": {"log10_prefactor_per_second_at_250_C": 14.7, "arrhenius_activation_energy_eV_at_250_C": {"r²SCAN+rVV10": 0.26, "rev-vdW-DF2": 0.23, "optB88-vdW": 0.32, "HSE06-D3(BJ)": 0.37, "ωB97M-V": 0.31}, "log10_rate_constant_per_second": {"r²SCAN+rVV10": [11.6, 12.2, 12.6, 12.8], "rev-vdW-DF2": [11.9, 12.5, 12.8, 13.0], "optB88-vdW": [10.8, 11.6, 12.1, 12.4], "HSE06-D3(BJ)": [10.3, 11.1, 11.7, 12.1], "ωB97M-V": [11.0, 11.7, 12.2, 12.5], "spread": [1.6, 1.4, 1.1, 0.9]}}, "log10_share_of_sites_taken_if_it_did_not_react": {"r²SCAN+rVV10": [-6.9, -7.6, -8.0, -8.3], "rev-vdW-DF2": [-7.3, -7.9, -8.2, -8.5], "optB88-vdW": [-6.2, -7.0, -7.5, -7.8], "HSE06-D3(BJ)": [-5.6, -6.5, -7.1, -7.5], "ωB97M-V": [-6.3, -7.1, -7.6, -7.9], "spread": [1.7, 1.4, 1.1, 1.0]}}, "reactions": [{"equation": "N–H* + SiH₄ → N–SiH₃* + H₂", "vibrations": "calculated", "over_its_transition_state_from_the_bound_molecule": {"log10_prefactor_per_second_at_250_C": 11.0, "arrhenius_activation_energy_eV_at_250_C": {"r²SCAN+rVV10": 1.43, "rev-vdW-DF2": 1.42, "optB88-vdW": 1.48, "HSE06-D3(BJ)": 1.44, "ωB97M-V": 1.57}, "log10_rate_constant_per_second": {"r²SCAN+rVV10": [-6.1, -2.8, -0.6, 1.0], "rev-vdW-DF2": [-5.9, -2.7, -0.5, 1.1], "optB88-vdW": [-6.7, -3.3, -1.0, 0.6], "HSE06-D3(BJ)": [-6.1, -2.9, -0.6, 1.0], "ωB97M-V": [-7.7, -4.1, -1.7, 0.0], "spread": [1.8, 1.4, 1.2, 1.1]}}, "log10_reverse_rate_constant_per_second": {"r²SCAN+rVV10": [-12.5, -8.3, -5.5, -3.5], "rev-vdW-DF2": [-12.6, -8.4, -5.6, -3.6], "optB88-vdW": [-13.6, -9.2, -6.3, -4.2], "HSE06-D3(BJ)": [-12.1, -8.0, -5.2, -3.3], "ωB97M-V": [-14.0, -9.6, -6.6, -4.4], "spread": [1.9, 1.6, 1.4, 1.1]}, "desorption_of_its_by_product": {"log10_prefactor_per_second_at_250_C": 12.6, "arrhenius_activation_energy_eV_at_250_C": {"optB88-vdW": 0.02, "HSE06-D3(BJ)": 0.02, "ωB97M-V": 0.01}, "log10_rate_constant_per_second": {"r²SCAN+rVV10": [12.7, 12.7, 12.6, 12.6], "rev-vdW-DF2": [12.6, 12.6, 12.6, 12.6], "optB88-vdW": [12.3, 12.4, 12.4, 12.4], "HSE06-D3(BJ)": [12.4, 12.4, 12.4, 12.4], "ωB97M-V": [12.4, 12.5, 12.5, 12.5], "spread": [0.4, 0.3, 0.2, 0.2]}}, "log10_chance_that_a_colliding_molecule_reacts_before_it_leaves": {"r²SCAN+rVV10": [-17.7, -15.0, -13.2, -11.9], "rev-vdW-DF2": [-17.8, -15.1, -13.3, -11.9], "optB88-vdW": [-17.5, -14.9, -13.1, -11.7], "HSE06-D3(BJ)": [-16.4, -14.0, -12.3, -11.1], "ωB97M-V": [-18.7, -15.8, -13.9, -12.4], "spread": [2.3, 1.8, 1.6, 1.3]}, "log10_rate_per_site_per_second": {"r²SCAN+rVV10": [-13.1, -10.4, -8.6, -7.3], "rev-vdW-DF2": [-13.2, -10.5, -8.7, -7.4], "optB88-vdW": [-12.8, -10.2, -8.5, -7.2], "HSE06-D3(BJ)": [-11.7, -9.4, -7.8, -6.6], "ωB97M-V": [-14.0, -11.2, -9.3, -7.9], "spread": [2.3, 1.8, 1.5, 1.3]}}]}, "run_times": ["placing of the adsorbate's starts, by geometry alone: 2 s on 4 vCPUs (Intel Xeon).", "relaxations with a learned potential, and not DFT, 2 runs (110 atoms): 2 to 21 s each on one shared H100.", "anneals by molecular dynamics, and relaxations with a learned potential, and not DFT, 2 runs (108 to 110 atoms): 41 to 59 s each on one shared H100.", "search for poses with the learned potential PET-MAD-S 1.6.0 and D3 (110 atoms): 1,449 s on 16 vCPUs (AMD EPYC).", "r²SCAN+rVV10 relaxation, with the learned potential PET-MAD choosing the steps, 10 runs (105 to 110 atoms): 26 to 221 s each on 16 vCPUs (AMD EPYC, Intel Xeon).", "r²SCAN+rVV10 single point, with a search for lower electronic states, 10 runs (105 to 110 atoms): 34 to 222 s each on 16 vCPUs (AMD EPYC, Intel Xeon).", "r²SCAN+rVV10 relaxation of a molecule in the DFT code, with the learned potential PET-MAD choosing the steps, 2 runs (2 to 5 atoms): 15 to 33 s each on 8 vCPUs (AMD EPYC, Intel Xeon).", "r²SCAN+rVV10 single point of a molecule in the DFT code, with a search for lower electronic states, 2 runs (2 to 5 atoms): 26 to 45 s each on 8 vCPUs (AMD EPYC, Intel Xeon).", "search for the step's paths with the learned potential PET-MAD and D3(BJ) (110 atoms): 3,374 s on 16 vCPUs (Intel Xeon).", "first guesses at the step's saddles with the learned potential PET-MAD and D3(BJ) (110 atoms): 339 s on 16 vCPUs (Intel Xeon).", "searches for saddles and their ends with a learned potential, and not DFT, 3 runs (110 atoms): 18 to 54 s each on one shared H100.", "turning groups about their bonds, with no energies: 3 s on 4 vCPUs (AMD EPYC).", "checks of the proposed structures with the learned potential PET-MAD and D3(BJ) (110 atoms): 193 s on 8 vCPUs (Intel Xeon).", "r²SCAN+rVV10 search for saddles and their ends in the DFT code, with the learned potential PET-MAD choosing the steps (110 atoms): 880 s on 32 vCPUs (AMD EPYC).", "rev-vdW-DF2 single point of a molecule in the DFT code, with a search for lower electronic states, 2 runs (2 to 5 atoms): 15 to 49 s each on 8 vCPUs (AMD EPYC, Intel Xeon).", "optB88-vdW single point of a molecule in the DFT code, with a search for lower electronic states, 2 runs (2 to 5 atoms): 15 to 49 s each on 8 vCPUs (AMD EPYC, Intel Xeon).", "HSE06-D3(BJ) single point of a molecule in the DFT code, with a search for lower electronic states, 2 runs (2 to 5 atoms): 13 to 21 s each on 8 vCPUs (AMD EPYC, Intel Xeon).", "ωB97M-V single point of a molecule in the DFT code, with a search for lower electronic states, 2 runs (2 to 5 atoms): 58 to 166 s each on 8 vCPUs (Intel Xeon).", "rev-vdW-DF2 single point, with a search for lower electronic states, 2 runs (105 to 110 atoms): 24 to 101 s each on 16 vCPUs (AMD EPYC, Intel Xeon).", "optB88-vdW single point, with a search for lower electronic states, 2 runs (105 to 110 atoms): 23 to 77 s each on 16 vCPUs (AMD EPYC, Intel Xeon).", "HSE06-D3(BJ) single point, with a search for lower electronic states (105 atoms): 13 s on one H200.", "ωB97M-V single point, with a search for lower electronic states (105 atoms): 25 s on one H200.", "rev-vdW-DF2 single points on 5 structures in the DFT code, with a search for lower electronic states (110 atoms): 123 s on 16 vCPUs (AMD EPYC).", "optB88-vdW single points on 5 structures in the DFT code, with a search for lower electronic states (110 atoms): 113 s on 16 vCPUs (AMD EPYC).", "HSE06-D3(BJ) single points on 5 structures in the DFT code, with a search for lower electronic states (110 atoms): 491 s on 16 vCPUs (AMD EPYC).", "ωB97M-V single points on 5 structures in the DFT code, with a search for lower electronic states (110 atoms): 1,765 s on 16 vCPUs (AMD EPYC).", "r²SCAN+rVV10 force constants by finite differences in the DFT code, 5 runs (105 to 110 atoms): 193 to 937 s each on 16 vCPUs (AMD EPYC, Intel Xeon).", "r²SCAN+rVV10 force constants by finite differences in the DFT code, 2 runs (2 to 5 atoms): 63 to 64 s each on 8 vCPUs (AMD EPYC, Intel Xeon).", "HSE06-D3(BJ) single point, with a search for lower electronic states (110 atoms): 101 s on 16 vCPUs (AMD EPYC).", "ωB97M-V single point, with a search for lower electronic states (110 atoms): 339 s on 16 vCPUs (AMD EPYC).", "single points of a molecule or a capped cluster in HSE06-D3(BJ), ωB97M-V, r²SCAN+rVV10, in a triple-zeta basis, in the DFT code, 8 runs (2 to 19 atoms): 5 to 19 s each on 8 vCPUs (AMD EPYC).", "CCSD(T) of a molecule or a capped cluster in a triple-zeta basis, with MP2 in a quadruple-zeta one, in the DFT code, 3 runs (2 to 14 atoms): 4 to 112 s each on 8 vCPUs (AMD EPYC).", "CCSD(T) of a molecule or a capped cluster in a triple-zeta basis, with MP2 in a quadruple-zeta one, in the DFT code, 5 runs (17 to 19 atoms): 34 to 229 s each on 16 vCPUs (AMD EPYC, Intel Xeon)."]}